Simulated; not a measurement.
{"film": "amorphous In–Zn oxide (In:Zn = 1:3)", "atoms_in_a_cell": {"In": 18, "Zn": 54, "O": 81}, "method": "Plane-wave PAW calculations in our DFT code, on periodic amorphous cells of about 72 metal atoms, which a learned potential quenched and r²SCAN relaxed. The other methods are single points there, and the nuclei are at rest. DD-PBE0 has 1/ε∞ of exact exchange, and HISS is a double range-separated hybrid. DD-RSH-CAM has Thomas and Fermi's range here, counting the d shells, which isn't fitted to ε(q) as the published method's is. In the gaps that share is 0.252 and that range 1.29 Å⁻¹, while for ε∞ DD-PBE0's share is 1.11 over r²SCAN's ε∞ of the cell. The structures are from the one k-point (¼, ¼, ¼), and the levels and masses from a 2×2×2 mesh that includes Γ. Permittivities are by perturbation theory, with the field on a shifted 2×2×2 mesh. The middle of the smooth cutoff is at 540 eV, or 510 in the hybrids and 570 in TASK, and the ageing's trials were at 330.", "film's_making": "The film is modelled by 7 cubic, periodic and stoichiometric cells of 153 atoms, with no surface and no hydrogen of their own. A learned potential cooled each from a melt, at 30 K/ps from 1,900 to 700 K, at no pressure. Most compositions were cooled more slowly, but those like this one then tend to crystallise. 3 more of this film's cells were dropped for beginning to crystallise. r²SCAN relaxed the cells to zero pressure, though a cube keeps a shear stress of about 1 GPa, and aged them: it put a vacancy (neutral, and +2) or a proton at each O, or a hydride beside each metal atom, relaxed, undid that and relaxed again, and kept any form that was over 0.04 eV lower with no O–O or metal–metal bond. A wider search can still find lower ones. A sputtered or ALD film isn't made so, and its structure may differ.", "definitions": "The gap is from the highest filled level to the lowest empty one. The former is a localised tail state, so it isn't a Tauc gap. An edge's zero is the electrostatic potential within 0.5 Å of the O nuclei, less the free atom's, as a mean. It depends on the PAW datasets, so only changes between films in one method mean anything. Those aren't band offsets, since the zero moves with O's neighbours, as a core level does. The mass is the mean of three at the conduction band's minimum, with no carriers. The ions' part is harmonic and at fixed strain, and one soft mode can raise it greatly, so a film's is its cells' median. A metal atom is bonded to each O within 2.65 Å for In, 2.4 for Ga and 2.5 for Zn. The number of atoms that a state is spread over is the inverse of the sum of their shares' squares. Bragg strength is the mean of the three largest |⟨exp(ik·r)⟩|², and crystal-like atoms are counted by Steinhardt's q₆, each for the more ordered of the cations and the anions. A cell that passed 0.35 or 25% was dropped.", "known_errors": "In one cell of InGaZnO₄, Γ alone gave gaps within 0.05 eV (1.1%) of this mesh's in r²SCAN, TASK, HSE06, PBE0, DD-RSH-CAM and G₀W₀, and finer meshes raised r²SCAN's ε∞ by 0.4%. G₀W₀'s gap there, at Γ, was 21% wider from HSE06 than from r²SCAN. Before any ageing, eight cells of InGaZnO₄ that were three times as large had mean gaps at Γ 11 ± 4% narrower in r²SCAN and 7 ± 2% in HSE06 than eight of this size (with standard errors). So the gap isn't converged in size, probably since a larger cell holds a deeper tail state. In r²SCAN those cells were 1.3 ± 0.8% denser, and their mean bonds 0.1 to 0.2% longer. For ten cells drawn at random across the films, r²SCAN in VASP (at 600 eV, with its own PAW datasets) gave gaps at Γ 1.2 to 2.7% narrower than our DFT code's, and pressures of 0.8 to 1.1 GPa, which our DFT code's stiffnesses turn into 0.8 to 1.2% more volume. With harder datasets, at 750 eV and Γ alone, one of them had −0.6 GPa.", "lab_check": "Against measured films, r²SCAN's densities of InGaZnO₄, In₂O₃ and Ga₂O₃ were 2.3% off and the peaks of six bond lengths 0.9% (root mean squares), within our bars of 5 and 2%. Ten measured gaps, of eight compositions from In:Ga:Zn 1:0:1 to Ga₂O₃, were compared with the nearest of ours. On average HSE06's were 21% too narrow, which misses our bar of 15%, r²SCAN's 56%, TASK's 25% and those of G₀W₀ on r²SCAN 6%, while HISS's were 8% too wide, DD-PBE0's 9% and DD-RSH-CAM's 34%. A measured gap is an extrapolated onset, which leaves out the tail states that set these. HSE06's changes with composition were off by 18% of the measured changes (0.14 eV), within our bar of 50%. With no bar set, for InGaZnO₄ and Ga₂O₃ the root of DD-PBE0's ε∞ was 3 to 5% under the refractive index at 620 to 980 nm, and that ε∞ with the ions' part was 1 and 10% over the static permittivity. The masses and edges weren't checked.", "cell": 3, "structure_in_r²SCAN": {"cube's_side_Å": 12.3941, "positions_Å": ["In 2.124 5.119 8.931", "In 1.498 3.112 2.045", "In 8.758 3.057 10.814", "In 2.885 1.163 10.375", "In 1.704 2.536 7.060", "In 11.297 9.530 2.222", "In 6.508 7.045 1.541", "In 9.157 5.615 3.663", "In 2.704 4.656 12.034", "In 11.107 0.626 6.123", "In 1.851 10.279 10.211", "In 9.447 10.129 5.523", "In 4.516 0.359 7.232", "In 4.146 7.384 10.892", "In 2.328 5.870 5.385", "In 12.184 5.761 2.453", "In 8.105 5.163 7.719", "In 4.978 3.703 9.111", "Zn 9.708 0.270 9.790", "Zn 6.503 12.279 1.368", "Zn 8.946 2.984 5.163", "Zn 12.153 7.822 10.185", "Zn 12.248 0.552 8.953", "Zn 10.282 2.779 2.292", "Zn 6.151 4.308 5.535", "Zn 1.825 7.845 7.507", "Zn 11.934 0.292 2.486", "Zn 11.258 10.095 8.365", "Zn 8.011 9.195 2.997", "Zn 7.691 7.370 5.312", "Zn 4.366 11.141 11.773", "Zn 8.098 9.915 0.018", "Zn 5.202 2.194 12.009", "Zn 4.793 7.859 4.354", "Zn 3.037 6.644 1.944", "Zn 9.657 6.099 9.943", "Zn 10.596 3.278 7.860", "Zn 9.243 0.728 0.326", "Zn 1.702 11.441 7.497", "Zn 11.847 6.301 7.822", "Zn 8.880 4.799 0.694", "Zn 8.896 12.059 3.063", "Zn 7.451 2.009 7.862", "Zn 4.736 4.647 2.975", "Zn 1.655 8.320 3.708", "Zn 3.542 9.858 5.727", "Zn 11.988 3.931 4.908", "Zn 6.906 7.925 10.086", "Zn 6.412 1.588 4.473", "Zn 11.897 4.874 11.749", "Zn 7.689 12.232 6.506", "Zn 6.054 11.110 4.234", "Zn 0.038 3.204 9.789", "Zn 5.002 6.604 7.461", "Zn 6.514 5.104 11.613", "Zn 4.001 0.864 2.063", "Zn 1.579 11.951 0.951", "Zn 6.446 9.469 6.600", "Zn 4.314 9.527 8.732", "Zn 11.069 10.613 11.653", "Zn 6.537 0.614 9.935", "Zn 2.093 0.356 4.386", "Zn 12.027 1.551 11.929", "Zn 8.184 10.529 9.221", "Zn 11.448 7.522 5.234", "Zn 0.257 10.666 5.069", "Zn 3.680 10.262 2.377", "Zn 7.110 3.084 2.030", "Zn 3.420 3.041 4.755", "Zn 10.478 7.432 0.401", "Zn 9.274 8.126 7.784", "Zn 1.351 8.329 0.469", "O 3.832 9.536 10.721", "O 0.539 6.896 6.304", "O 2.851 2.052 3.213", "O 2.995 3.136 8.636", "O 10.078 5.898 1.655", "O 0.270 3.858 8.002", "O 8.578 3.320 8.658", "O 1.132 4.549 10.669", "O 3.212 1.468 5.910", "O 12.154 7.704 1.506", "O 7.329 2.550 6.004", "O 3.095 6.178 7.369", "O 4.793 11.407 1.220", "O 3.306 2.625 11.817", "O 2.393 11.783 11.607", "O 5.979 4.853 7.616", "O 0.980 6.867 9.048", "O 8.845 3.584 3.348", "O 11.125 5.766 4.355", "O 8.210 11.626 0.950", "O 10.956 3.204 11.126", "O 5.699 1.728 1.389", "O 8.157 6.951 8.902", "O 7.057 8.990 1.397", "O 8.229 1.072 10.842", "O 6.000 3.327 3.708", "O 2.079 11.088 5.622", "O 0.425 9.225 11.357", "O 10.029 9.296 0.385", "O 7.976 5.343 5.608", "O 6.214 3.405 10.815", "O 6.046 6.969 11.740", "O 7.010 0.124 3.316", "O 5.596 1.777 8.431", "O 3.282 4.540 1.696", "O 0.802 1.508 10.305", "O 0.651 1.402 1.156", "O 0.007 0.148 4.364", "O 8.204 9.765 7.421", "O 7.864 7.182 3.339", "O 4.208 4.785 4.968", "O 1.633 6.307 3.391", "O 11.038 8.157 8.542", "O 4.655 9.852 4.039", "O 5.187 7.785 9.042", "O 11.231 10.759 6.481", "O 0.390 11.110 8.992", "O 8.510 5.106 11.182", "O 3.069 12.323 8.663", "O 2.399 9.488 8.225", "O 10.764 0.169 11.574", "O 2.710 6.879 12.333", "O 10.703 2.799 5.879", "O 12.257 11.082 1.323", "O 7.295 9.691 10.666", "O 6.923 4.993 1.229", "O 12.264 9.015 4.119", "O 2.607 11.914 2.632", "O 3.904 5.309 10.258", "O 11.976 3.534 2.973", "O 4.854 6.707 2.781", "O 0.599 0.804 7.102", "O 5.926 0.110 5.718", "O 4.967 0.445 10.956", "O 9.597 7.977 5.788", "O 9.208 12.339 5.358", "O 0.711 4.725 0.853", "O 1.501 3.865 5.384", "O 5.899 7.634 6.018", "O 9.669 10.201 3.360", "O 10.253 5.285 8.169", "O 2.957 8.017 5.184", "O 4.874 10.452 7.142", "O 10.130 0.885 2.240", "O 10.051 10.716 9.773", "O 11.049 6.532 11.188", "O 7.682 12.378 8.413", "O 8.776 2.814 0.717", "O 2.521 8.749 2.003", "O 10.550 1.259 8.288", "O 7.420 9.779 4.829"], "greatest_shear_stress_from_being_held_cubic_GPa": 0.8}, "network_in_r²SCAN": {"percent_of_atoms_by_their_number_of_bonds": {"In": {"5": 56, "6": 44}, "Zn": {"3": 4, "4": 76, "5": 20}, "O": {"3": 5, "4": 91, "5": 4}}, "bonds'_quartiles_Å": {"In–O": [2.118, 2.16, 2.228], "Zn–O": [1.946, 1.991, 2.045]}, "percent_of_linked_polyhedra_that_share": {"a corner": 82, "an edge": 18, "a face": 0}, "radius_of_a_cell's_widest_void_to_the_nuclei_Å": 2.5, "Bragg_strength": 0.2, "percent_of_crystal-like_atoms": 0, "mean_Bader_charges_e": {"In": 1.91, "Zn": 1.28, "O": -1.28}}, "edge_states_in_HSE06": {"highest_filled": {"atoms_that_it_is_spread_over": 20, "percent_on": {"In": 1, "Zn": 20, "O": 79}}, "lowest_empty": {"atoms_that_it_is_spread_over": 142, "percent_on": {"In": 17, "Zn": 36, "O": 47}}}, "warnings_on_these_values": ["permittivities: soft_polar_mode"], "values": {"gap, in eV": {"r²SCAN": 0.96, "TASK": 1.8, "HSE06": 2.08, "HISS": 2.94, "DD-PBE0": 2.78, "DD-RSH-CAM": 3.61, "G₀W₀ on r²SCAN": 2.43}, "valence edge against a reference at the O atoms, in eV": {"r²SCAN": -10.04, "TASK": -10.5, "HSE06": -10.89, "HISS": -11.89, "DD-PBE0": -11.31, "DD-RSH-CAM": -12.19}, "conduction edge against a reference at the O atoms, in eV": {"r²SCAN": -9.07, "TASK": -8.7, "HSE06": -8.81, "HISS": -8.94, "DD-PBE0": -8.53, "DD-RSH-CAM": -8.58}, "electron's effective mass, in m₀": {"r²SCAN": 0.198, "TASK": 0.259, "HSE06": 0.238}, "optical permittivity ε∞": {"r²SCAN": 4.5, "DD-PBE0": 3.94}, "ions' part of the static permittivity": {"r²SCAN": 9.3}, "density, in g/cm³": {"r²SCAN": 6.01}, "mean In–O bond, in Å": {"r²SCAN": 2.178}, "mean Zn–O bond, in Å": {"r²SCAN": 2.011}, "mean number of bonds of In": {"r²SCAN": 5.44}, "mean number of bonds of Zn": {"r²SCAN": 4.17}, "mean number of bonds of O": {"r²SCAN": 3.99}}, "ageing_in_r²SCAN": {"trials": 354, "of_which_lowered_the_cell": 1, "lower_forms_taken": 1, "each_cell's_fall_in_energy_eV": [0.3], "like_trials_afterwards_at_random_sites": 24, "falls_of_over_0.04_eV_in_those": []}, "note_on_the_runs": "A run of the ageing, or of its test, holds dozens to hundreds of relaxations, of which only the longest gives the steps and atoms below. A figure in a warning there is one run's.", "run_times": ["anneals by molecular dynamics, and relaxations with a learned potential, and not DFT, 3 runs (153 atoms): 149 to 1,010 s each on one shared H100.", "r²SCAN relaxation of the atoms and the volume, in our DFT code (153 atoms): 26 s on 16 vCPUs (AMD EPYC).", "r²SCAN relaxations that age the cell, in our DFT code (154 atoms): 846 s on one H200.", "r²SCAN relaxation of the atoms and the volume, in our DFT code (153 atoms): 12 s on one H200.", "permittivities by perturbation theory, in r²SCAN and then DD-PBE0, in our DFT code (153 atoms): 138 s on one H200.", "single points in r²SCAN, TASK, HSE06, HISS, DD-PBE0, DD-RSH-CAM, with the search for lower states, in our DFT code (153 atoms): 137 s on one H200.", "G₀W₀ on r²SCAN, in our DFT code (153 atoms): 38 s on one H200.", "effective masses by perturbation theory, in r²SCAN, TASK and HSE06, in our DFT code (153 atoms): 29 s on one H200.", "r²SCAN relaxations that test the cell's ageing, in our DFT code (152 atoms): 90 s on one H200."]}